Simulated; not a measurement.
{"formula": "CdGa2Se4", "space_group": "I-4", "property": "Seebeck coefficient against doping and temperature", "of": {"carriers": "electrons"}, "method": {"name": "Boltzmann equation at a constant relaxation time, on HSE06's bands with spin–orbit coupling, as our own script fitted them to its levels and r²SCAN's", "program": "The DFT code and BoltzTraP2 26.3.1", "known_error": "In our only tests with gaps over 1 eV in r²SCAN, on three oxides and TiCoSb, whose gaps reach 2.2 eV, it fell short of all 14 measured coefficients, typically by a third."}, "notes": ["BoltzTraP2 interpolated the bands from 193 k-points that symmetry leaves distinct, and misses further points near the edges by about 2 meV.", "Each mass is that of one parabolic band with as many electrons and the same conductivity or Seebeck coefficient.", "The values without an axis are for grains of all orientations side by side.", "While one sign of carrier conducts, the coefficient depends on how the relaxation time changes with energy, and not on its length. The second set of values has scattering in proportion to the density of states, which in doped crystals missed measurements by more, nearly always falling short, and sometimes had the wrong sign.", "The highest power factor is sought among the dopings of 10¹⁷ to 10²¹ per cm³ that give the coefficient the carriers' own sign, and leave the Fermi level within 0.5 eV of the gap.", "Doping only moves the Fermi level in the static crystal's bands, which is crude at 10²¹ per cm³. Phonon drag and polarons are left out, and whether the crystal can be so doped or so heated isn't calculated.", "The remaining notes are on the crystal's structure and ground state.", "The gap in r²SCAN+rVV10 is typically 20 to 30% too narrow, by our tests."], "caution": "Some of these results are doubtful; see the notes after them.", "structure": {"cell": {"a": 5.764, "c": 10.745}, "sites": [["Cd", "2a", 0, 0, 0], ["Ga", "2b", 0, 0, 0.5], ["Ga", "2c", 0, 0.5, 0.25], ["Se", "8g", 0.2399, 0.2251, 0.3611]], "relaxed_in": "r²SCAN+rVV10", "starting_structure": "a measured one from the Crystallography Open Database"}, "values": {"net_doping_per_cm3": [1e+18, 1e+19, 1e+20, 1e+21], "seebeck_coefficient_microvolt_per_K": {"300 K": [-270, -105, -28, null], "600 K": [-361, -176, -55, null], "900 K": [-417, -226, -84, null]}, "seebeck_coefficient_with_scattering_by_density_of_states_microvolt_per_K": {"300 K": [-220, -69, -9, null], "600 K": [-306, -127, -20, null], "900 K": [-358, -170, -32, null]}, "seebeck_coefficient_by_axis_microvolt_per_K": {"a": {"300 K": [-270, -105, -28, null], "600 K": [-361, -176, -55, null], "900 K": [-416, -226, -84, null]}, "c": {"300 K": [-270, -105, -28, null], "600 K": [-361, -176, -56, null], "900 K": [-417, -226, -85, null]}}, "conductivity_over_relaxation_time_1e18_per_ohm_m_s": {"300 K": [0.16, 1.5, 12, null], "600 K": [0.15, 1.4, 11, null], "900 K": [0.14, 1.3, 11, null]}, "conductivity_over_relaxation_time_by_axis_1e18_per_ohm_m_s": {"a": {"300 K": [0.18, 1.7, 13, null], "600 K": [0.16, 1.6, 13, null], "900 K": [0.15, 1.5, 12, null]}, "c": {"300 K": [0.12, 1.2, 8.8, null], "600 K": [0.11, 1.1, 8.7, null], "900 K": [0.11, 1.0, 8.5, null]}}, "fermi_level_above_the_conduction_band_bottom_eV": {"300 K": [-0.01, 0.09, 0.38, null], "600 K": [-0.08, 0.06, 0.37, null], "900 K": [-0.18, 0.02, 0.35, null]}, "conductivity_mass_in_electron_masses": {"300 K": [0.18, 0.19, 0.25, null], "600 K": [0.19, 0.2, 0.25, null], "900 K": [0.2, 0.21, 0.26, null]}, "seebeck_mass_in_electron_masses": {"300 K": [0.17, 0.18, 0.2, null], "600 K": [0.18, 0.18, 0.2, null], "900 K": [0.18, 0.19, 0.21, null]}, "highest_power_factor_over_relaxation_time_1e10_W_per_m_K2_s": {"300 K": 1.7, "600 K": 4.6, "900 K": 8.3}, "doping_at_that_power_factor_per_cm3": {"300 K": 6e+18, "600 K": 2e+19, "900 K": 4e+19}, "seebeck_coefficient_at_that_power_factor_microvolt_per_K": {"300 K": -132, "600 K": -137, "900 K": -134}, "gap_of_these_bands_eV": 2.29}, "ground_state": {"method": "r²SCAN+rVV10", "program": "dft", "energy_above_hull_meV_per_atom": 0, "magnetic_order": "none"}, "notes_on_the_results": {"notes": ["The bands are r²SCAN's, corrected by a fit to HSE06's own levels at 36 k-points. Near the edges the fit misses a point that is left out of it by about 1 meV, on average.", "The bands have a gap of 2.29 eV, against a gap of 1.87 eV in r²SCAN with spin–orbit coupling.", "Within 0.3 eV of their bottom, the conduction bands have minima at Γ (one valley).", "A null Seebeck coefficient at one doping is where the Fermi level would lie over 0.5 eV beyond the gap, which wasn't calculated.", "The remaining notes are on the crystal's structure and ground state.", "Only estimates put some other structures of this formula higher, so one may still be lower. They rest partly on a stored DFT result in the DFT code's r²SCAN+D4, shifted by a fit to the scale of the DFT code's r²SCAN+rVV10, and partly on a structure that a learned potential relaxed, and DFT didn't."]}, "run_times": {"this_property": ["r²SCAN single point, 2 runs (7 atoms): 7 s (4×4×4 k-mesh) and 13 s (245 k-points) on 4 vCPUs (AMD EPYC).", "r²SCAN single point with band energies, 2 runs (7 atoms, 4×4×4 k-mesh): 8 s (bands at 3 k-points) and 12 s (bands at 62 k-points) on 4 vCPUs (AMD EPYC).", "r²SCAN+SOC single point with band energies, 3 runs (7 atoms, 4×4×4 k-mesh): from 18 s (bands at 39 k-points) to 28 s (bands at 98 k-points) on 16 vCPUs (AMD EPYC), summing to 68 s.", "r²SCAN+SOC single point with band energies, 2 runs (7 atoms, 4×4×4 k-mesh): 19 s (bands at 3 k-points) and 22 s (bands at 6 k-points) on 4 vCPUs (AMD EPYC).", "Gaussian-process model of a hybrid's correction to the bands, 3 runs: 1 s each on 4 vCPUs (AMD EPYC), summing to 3 s.", "HSE06+SOC single point with band energies, 2 runs (7 atoms, 3×3×3 k-mesh, light settings): 63 s (bands at 12 k-points) and 1.9 min (bands at 18 k-points) on 16 vCPUs (AMD EPYC).", "BoltzTraP2, band interpolation and Boltzmann transport (7 atoms, 12 bands, 193 irreducible k-points): 10 s on 4 vCPUs (AMD EPYC).", "BoltzTraP2, band interpolation and search for valleys (7 atoms, 12 bands, 193 irreducible k-points): 8 s on 4 vCPUs (AMD EPYC).", "Together these used 72 vCPU-minutes."]}}